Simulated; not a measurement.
{"formula": "Li3SrCuN2", "space_group": "I4_1md", "property": "spin–orbit splittings at the band edges", "method": {"name": "r²SCAN with spin–orbit coupling", "program": "dft", "known_error": "In our tests on 11 semiconductors with no atom heavier than tellurium, r²SCAN's split-off energies were typically 5% under the measured ones (in Carrier and Wei, arXiv:cond-mat/0403409), while its gaps are usually too narrow, and its spin splittings have had only one test against measurement (Sakano et al., arXiv:1205.3005)."}, "notes": ["The bands, and so the gap, were made self-consistent with spin–orbit coupling, with no atom moved.", "Coordinates of k are in the reciprocal axes of the conventional cell."], "caution": "Some of these results are doubtful; see the notes after them.", "values": {"r²SCAN_gap_without_the_coupling_eV": 0.53, "r²SCAN_gap_with_the_coupling_eV": 0.52, "valence_top_at": "near k = (0.5, 0.01, 0.03)", "conduction_bottom_at": "near k = (0.49, 0.49, 0.03)", "valence_spin_splitting_meV": 0, "valence_spin_splitting_coefficient_α_eV_Å": "under 0.05", "conduction_spin_splitting_meV": 11, "conduction_spin_splitting_coefficient_α_eV_Å": 0.52}, "structure": {"cell": {"a": 3.716, "c": 27.363}, "sites": [["Li", "4a", 0, 0, 0], ["Li", "4a", 0, 0, 0.2058], ["Li", "4a", 0, 0, 0.5262], ["Sr", "4a", 0, 0, 0.101], ["Cu", "4a", 0, 0, 0.6746], ["N", "4a", 0, 0, 0.2839], ["N", "4a", 0, 0, 0.9214]], "relaxed_in": "r²SCAN", "starting_structure": "a calculated one, made by putting other elements into a structure from the Materials Project or the Crystallography Open Database and relaxing it with the learned potential PET-OMat"}, "ground_state": {"method": "r²SCAN", "program": "dft", "energy_above_hull_meV_per_atom": 18, "magnetic_order": "none"}, "notes_on_the_results": {"notes": ["r²SCAN's gap with the coupling, 0.52 eV, is well under HSE06's with spin–orbit coupling, 1.33, which can make the spin splittings many times too large.", "Without the coupling, neither edge is a threefold level that lies clear of the other bands, so no split-off energy is given.", "Spins at the valence edge: the band's two branches lie within 1 meV of each other. Near the zone-boundary point k = (0.5, 0, 0.5) they have no splitting that is linear in k, or one with a coefficient under 0.05 eV Å. The fit gives about 0.018, which is too small to be resolved here.", "Spins at the conduction edge: the band's two branches lie 11 meV apart. The edge lies 0.017 Å⁻¹ from the zone-boundary point k = (0.5, 0.5, 0), where time reversal makes them meet, and 3.7 meV lower than the band there. Near that point they part by 2αk, with a linear coefficient α of 0.52 eV Å along [1 1 0] and next to nothing across it. The spins keep mostly to one axis, along [1 −1 0]. Their component along it makes up 100% of their squared length, with each direction of k weighted by its splitting squared. The points that are equivalent to it, or nearly, have other axes, and over them all the share is 50%. Rashba's pattern makes up 50% of the spins' squared length, with the same weights.", "The remaining notes are on the crystal's structure and ground state.", "At its size, the gap in r²SCAN is typically 20 to 40% too narrow, by our tests, and can be under half the real one."]}, "run_times": {"this_property": ["r²SCAN+SOC single point with band energies (14 atoms, 81 k-points, with a search for the band edges over many further k-points): 35 s on 16 vCPUs (Intel Xeon)."]}}